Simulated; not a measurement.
{"formula": "Pb2Sb2O7", "space_group": "Fd-3m", "property": "Mössbauer parameters", "of": {"nucleus": "121Sb"}, "method": {"name": "r²SCAN", "program": "dft", "known_error": "In our tests its isomer shifts missed 16 measured ones by 0.5 mm/s on average, and its quadrupole couplings missed 83 measured ones of various elements, three of them Sb's, by 10% in the median."}, "notes": ["The parameters are for atoms at rest. Velocities are for the γ ray of 37.13 keV. The coupling is eQVzz, for the ground level's tabulated quadrupole moment Q of −543 mb (Stone, IAEA, INDC(NDS)-0833, 2021).", "The hyperfine field rests on the calculated magnetic order, leaves out its orbital and dipolar parts, and isn't given as a value. At Sb in Pd₂MnSb it was 15% too large (Phys. Rev. C 13, OSTI 7362589).", "The isomer shift is against InSb, from the density at the nucleus by a straight line that is fitted to the measured shifts of 16 sites. In our tests that line put InSb itself at +0.47 mm/s, and not at zero. How well it ranks similar crystals hasn't been tested.", "Spin–orbit coupling is left out, which can move the gradients at and beside Pb and Sb. In our tests it moved some heavy elements' by next to nothing, and Bi's in Bi₂Se₃ by over half.", "The gradients are those of the magnetic state, whose order, uneven filling of the orbitals or slight distortion can give a site a gradient or an asymmetry that the structure's symmetry forbids.", "The remaining notes are on the crystal's structure and ground state.", "Without a U, r²SCAN can turn an insulating oxide or halide with moments into a metal.", "r²SCAN can give a metal moments that are too large, or that the real one lacks, and can choose the wrong order."], "caution": "The crystal's structure or ground state is in some doubt; see the notes after the results.", "structure": {"origin_choice": 2, "cell": {"a": 10.714}, "sites": [["Pb", "16c", 0, 0, 0], ["Sb", "16d", 0.5, 0.5, 0.5], ["O", "8a", 0.125, 0.125, 0.125], ["O", "48f", 0.4346, 0.125, 0.125]], "relaxed_in": "r²SCAN", "starting_structure": "a calculated one from the Materials Project"}, "values": {"sites": {"Sb": {"isomer_shift_mm_per_s": 6.92, "quadrupole_coupling_mm_per_s": 1.7, "Vzz_1e21_V_per_m2": -3.89, "asymmetry": 0, "Vzz_axis": "along ⟨111⟩", "contact_hyperfine_field_T": null}}}, "ground_state": {"method": "r²SCAN", "program": "dft", "energy_above_hull_meV_per_atom": 93, "magnetic_order": "ferromagnetic", "kind_of_order_is_decided_in_this_method": false}, "notes_on_the_results": {"notes": ["At Sb the calculation gives a contact hyperfine field of +0.4 T, counted as positive along the crystal's net spin moment.", "By Löwdin's projections, Sb's valence shell holds 1.05 s and 1.74 p electrons, of which the p orbital along the axis of Vzz holds 0.59 electrons, and the two across it 0.57 each on average. These counts move charge from anions to cations, so they compare only between sites with like neighbours, and to about 0.03 electron. In our tests an imbalance of under 0.2 electron followed the gradient poorly. In a few test crystals an s electron was worth about −19 mm/s of shift, and a p electron +1.", "The remaining notes are on the crystal's structure and ground state.", "Another structure of this formula, one from the Materials Project in space group Ima2, lies 90 meV per atom below the crystal.", "The magnetic order is undecided, since no order with opposed spins was tried."]}, "run_times": {"this_property": ["r²SCAN single point with electric field gradients, 2 runs (22 atoms, spin-polarised): 19 s (7×7×7 k-mesh) and 20 s (9×9×9 k-mesh) on 16 vCPUs (AMD EPYC).", "r²SCAN single point (22 atoms, 7×7×7 k-mesh, spin-polarised): 23 s on 16 vCPUs (AMD EPYC).", "Together these used 17 vCPU-minutes."]}}